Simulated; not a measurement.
{"formula": "SmScO3", "space_group": "Pnma", "property": "relaxed structure and ground state", "method": {"name": "SCAN", "program": "VASP 6.6.1", "in_general": "The crystal is relaxed with density functional theory in VASP, a plane-wave PAW code, using SCAN, a meta-GGA functional, with spin. DFT starts from a learned potential's guess (PET-MAD or PET-OMat) where that lies near the starting structure, and from the starting structure too where the guess goes far. A few collinear magnetic orders are tried wherever a moment survives, and the relaxation keeps the starting symmetry unless such an order lowers it. All this is at 0 K, for perfectly ordered crystals, without zero-point energy, spin–orbit coupling, a Hubbard U or long-range dispersion forces. VASP gives the energies, forces and stresses, and our own optimiser moves the atoms and the cell, with the stress corrected for the finite cutoff.", "caveats": ["Holding 4f in the core can leave false steps in formation energy against La and Lu, which keep it in the valence. We haven't measured them in SCAN. A frozen 4f shell overstates the lanthanides' contraction. In our r²SCAN tests against measured cells, insulators' volumes were typically 2% too large with Pr or Nd and 1 to 2% too small with Dy to Tm, against 0.5% too large with Y, La or Lu.", "Our PAW files hold the 4f electrons of Sm in the core, as those of a trivalent ion, so its 4f moments and levels are left out unless a method treats that shell by name."]}, "notes": ["Sm is calculated as trivalent, with its 4f electrons held in the core, so their moment and levels are left out.", "Holding 4f in the core can leave false steps in formation energy against La and Lu, which keep it in the valence. We haven't measured them in SCAN. A frozen 4f shell overstates the lanthanides' contraction. In our r²SCAN tests against measured cells, insulators' volumes were typically 2% too large with Pr or Nd and 1 to 2% too small with Dy to Tm, against 0.5% too large with Y, La or Lu."], "values": {"volume_Å3_per_atom": 12.59, "density_g_per_cm3": 6.42, "formation_energy_eV_per_atom": -3.855, "band_gap_eV": 5.01, "least_direct_gap_eV": 5.01, "magnetic_order_without_4f_moments": "none"}, "structure": {"cell": {"a": 5.754, "b": 7.956, "c": 5.502}, "sites": [["Sm", "4c", 0.0583, 0.25, 0.4833], ["Sc", "4a", 0, 0, 0], ["O", "4c", 0.454, 0.25, 0.617], ["O", "8d", 0.1964, 0.5616, 0.6947]], "relaxed_in": "SCAN", "starting_structure": "a measured one from the Crystallography Open Database", "before_relaxation": {"space_group": "Pnma", "cell": {"a": 5.762, "b": 7.967, "c": 5.534}, "sites": [["Sm", "4c", 0.0569, 0.25, 0.4854], ["Sc", "4a", 0, 0, 0], ["O", "4c", 0.4512, 0.25, 0.6118], ["O", "8d", 0.1944, 0.5606, 0.6986]]}}, "measured": ["Measured at an unlisted temperature: a = 5.762 Å, b = 7.967 Å and c = 5.534 Å (Liferovich and Mitchell, Journal of Solid State Chemistry 177, 2188, 2004; COD 1532830). The relaxed volume is 0.8% smaller. In the measured cell, the relaxed fractional coordinates put every atom within 0.04 Å of its measured place."], "notes_on_the_results": {"notes": ["Relaxed SmScO₃: space group Pnma, 20 atoms in the primitive cell, 12.59 Å³ per atom, 6.42 g/cm³", "Neighbours: Sm has 8 O at 2.28 to 2.85 Å [1 more O at 3.36 Å]. Sc has 6 O (2 at 2.08 and 4 at 2.11 Å) [ScO₆ octahedron]. O1 has 2 Sc at 2.11 Å and 2 Sm at 2.28 and 2.39 Å. O2 has 2 Sc at 2.08 and 2.11 Å and 3 Sm (1 at 2.31, 1 at 2.60 and 1 at 2.85 Å). The shortest Sm–Sc distance is 3.23 Å, Sm–Sm 3.86 Å and Sc–Sc 3.98 Å.", "Formation energy: −3.855 eV per atom, from rhombohedral Sm (space group R-3m), hcp Sc (space group P6_3/mmc, ferromagnetic in SCAN, unlike the real metal) and O₂ molecules.", "Magnetism: no moments survive from a start with parallel spins. Sm's 4f moment is left out, since its 4f electrons are held in the core.", "Band gap (SCAN): 5.01 eV, direct, at Γ."]}, "run_times": {"this_calculation": ["VASP, SCAN single point, 2 runs (20 atoms): 7.6 min (24 k-points, spin-polarised, light settings) and 9.9 min (90 k-points) on 4 vCPUs (AMD EPYC).", "The learned potential PET-OMat, finite-difference Hessian to precondition DFT's relaxation (20 atoms): 8 s on 4 vCPUs (Intel Xeon).", "VASP, SCAN relaxation (20 atoms, 24 k-points, 4 steps): 3.9 min on 16 vCPUs (Intel Xeon).", "VASP, SCAN single point with band energies (20 atoms, 36 k-points, bands at 80 k-points): 5.7 min on 16 vCPUs (AMD EPYC).", "Together these used 3.7 vCPU-hours."]}}